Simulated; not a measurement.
{"formula": "Sr2Ir2Ga", "space_group": "C2/c", "property": "optical response and colour of a metal", "method": {"name": "r²SCAN", "program": "dft", "known_error": "In our tests on 21 metals, its reflectance near 633 nm missed the measured one by 4 percentage points in the median, but by 19 to 28 in copper, TiN and AuAl₂, and in an earlier test by 38 in VN."}, "notes": ["The spectrum is that of independent particles, without local fields or spin–orbit coupling. The free electrons' damping isn't calculated, but taken as 0.1 eV. The transitions between bands are smeared by 0.1 eV, and their lifetimes, which would smooth peaks and dips, are left out.", "A reflectance is a flat surface's at normal incidence, and the colour is that of its mirror reflection in daylight. They and ε are means over polarisations. The film is free-standing and has that mean ε, and the sunlight is AM1.5G. The sphere is far smaller than the wavelength, and a value for a range is a mean over photon energy.", "The lowest plasmon is taken as the first energy at which ε₁ rises through zero with an ε₂ under 2, or under 5 if that zero is sharp. The strongest peak of energy loss can lie far higher. Over 8 eV ε₁ often grazes zero, so the plasmon can be many eV wide, and another zero could have counted. Its energy hasn't been tested against measurement."], "structure": {"cell": {"a": 10.042, "b": 6.056, "c": 7.723, "beta": 101.36}, "sites": [["Sr", "8f", 0.1466, 0.1382, 0.1402], ["Ir", "8f", 0.1391, 0.3521, 0.5098], ["Ga", "4e", 0, 0.5756, 0.25]], "relaxed_in": "r²SCAN", "starting_structure": "a calculated one from the Open Quantum Materials Database"}, "values": {"unscreened_plasma_energy_of_free_electrons_eV": 2.66, "least_unscreened_plasma_energy_over_polarisations_eV": 2.22, "polarisation_of_plasmon_and_onset": "in the direction in which the crystal conducts best", "lowest_plasmon_eV": 11.94, "interband_onset_eV": null, "reflectance_percent": {"450 nm": 43, "550 nm": 46, "633 nm": 44, "650 nm": 44}, "permittivity_at_633_nm": {"ε1": 4.7, "ε2": 15}, "interband_ε2": {"0.5 eV": 27, "0.75 eV": 24, "1 eV": 21, "1.25 eV": 17, "1.5 eV": 17, "2 eV": 15, "3 eV": 12, "5 eV": 5.3}, "colour_CIELAB": {"L*": 73, "a*": -2, "b*": 1, "C*": 2}, "sunlight_absorbed_by_an_opaque_piece_percent": 53, "daylight_through_a_10_nm_film_percent": 29, "width_of_hyperbolic_range_eV": 0.0, "absorption_of_a_small_sphere_in_water_um2_per_um3": {"400 to 700 nm": 15, "700 to 1350 nm": 6.1}, "mean_interband_ε2_from_800_to_2500_nm": 21}, "ground_state": {"method": "r²SCAN", "program": "dft", "energy_above_hull_meV_per_atom": 7, "magnetic_order": "none"}, "notes_on_the_results": {"notes": ["The free electrons' plasma energy is 2.66 eV (3.1 at 19° from a, 2.5 along b and 2.2 at 30° from c). The plasmon is given for light polarised in the direction in which the crystal conducts best. That polarisation's ε₁ first rises through zero at 0.56 eV, but with an ε₂ of 41 that is too damped to count as a plasmon. The lowest zero that is sharp, or has little loss, is the plasmon at 11.94 eV.", "For light polarised in the direction in which the crystal conducts best, the ε₂ of the transitions between bands is already over 1 at 0.3 eV, the lowest energy that is looked at, so no onset is given. A clear window, in which it stays under 1 just above the plasmon, is looked for only where the plasmon lies under 5 eV.", "At 633 nm, by axis, ε is 0.34 + 21i at 33° from a, 6.4 + 16i at 44° from c and 7.3 + 9.1i along b. Depending on the polarisation, the reflectance runs from 35 to 55%, a contrast of 20 points.", "The absorption of a small sphere of it in water has no strong, clear peak between 0.5 and 5 eV, but rises to 92 μm² per μm³ by 5 eV. The sphere's plasmon needs ε₁ near −3.5 and a small ε₂.", "From 1.99 eV to 3.87 eV, ε₁ is negative for one polarisation and positive for another, and that is the widest of several such stretches. But to count as hyperbolic it has to be larger in size than ε₂ in both, and no such range is 0.05 eV wide. Within that stretch it comes nearest at 3.40 eV, where ε is −3.2 + 10i at 34° from c and 5.5 + 10i along b."]}, "run_times": {"this_property": ["r²SCAN single point with independent-particle optics (10 atoms, 288 k-points, 105 empty bands, k·p interpolation between the k-points): 22 min on 16 vCPUs (AMD EPYC)."]}}